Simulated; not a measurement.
{"formula": "Cs2PtH4", "space_group": "P4_2/mnm", "property": "spin–orbit splittings at the band edges", "method": {"name": "r²SCAN with spin–orbit coupling", "program": "dft", "known_error": "In our tests on 11 semiconductors with no atom heavier than tellurium, r²SCAN's split-off energies were typically 5% under the measured ones (in Carrier and Wei, arXiv:cond-mat/0403409), while its gaps are usually too narrow, and its spin splittings have had only one test against measurement (Sakano et al., arXiv:1205.3005)."}, "notes": ["The bands, and so the gap, were made self-consistent with spin–orbit coupling, with no atom moved.", "The crystal has an inversion, which with time reversal keeps every level twofold, so no band's spins are split.", "Coordinates of k are in the reciprocal axes of the conventional cell.", "The remaining notes are on the crystal's structure and ground state.", "The gap in r²SCAN is typically 20 to 30% too narrow, by our tests.", "With spin–orbit coupling a gap in r²SCAN is usually too narrow, so it needn't be nearer the real one than the gap without."], "values": {"r²SCAN_gap_without_the_coupling_eV": 3.61, "r²SCAN_gap_with_the_coupling_eV": 3.28, "valence_top_at": "Γ", "conduction_bottom_at": "near k = (0.31, 0.31, 0)", "valence_spin_splitting_meV": 0, "valence_spin_splitting_coefficient_α_eV_Å": 0, "conduction_spin_splitting_meV": 0, "conduction_spin_splitting_coefficient_α_eV_Å": 0}, "structure": {"cell": {"a": 6.195, "c": 8.779}, "sites": [["Cs", "4d", 0, 0.5, 0.25], ["Pt", "2a", 0, 0, 0], ["H", "4e", 0, 0, 0.1878], ["H", "4f", 0.1883, 0.1883, 0]], "relaxed_in": "r²SCAN", "starting_structure": "a calculated one from the Materials Project"}, "ground_state": {"method": "r²SCAN", "program": "dft", "energy_above_hull_meV_per_atom": 0, "magnetic_order": "none"}, "notes_on_the_results": {"notes": ["Without the coupling, neither edge is a threefold level that lies clear of the other bands, so no split-off energy is given."]}, "run_times": {"this_property": ["r²SCAN+SOC single point with band energies (14 atoms, 36 k-points, with a search for the band edges over many further k-points): 9 s on 16 vCPUs (AMD EPYC)."]}}